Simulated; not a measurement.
{"formula": "Zr2Pt2Ag", "space_group": "P4/mbm", "property": "orbital make-up of the electronic states", "method": {"name": "r²SCAN, with Löwdin's projections of the states", "program": "our DFT code", "known_error": "In our tests on 61 crystals, our DFT code and VASP agreed within 0.05 eV on a centre and 1 point on a share nine times in ten, but another choice of orbitals often changes a share by 10 to 60% of itself, and typically moves a centre by 0.1 eV, or by 0.3 for an early metal's d and 0.7 for a metal's p."}, "notes": ["Our DFT code projects the states on free atoms' orbitals, made orthogonal by Löwdin's method, and our own script averages over energy, so counts and shares are approximate.", "A shell's centre is the mean energy of the middle 80% of its filled states, over all its element's atoms, and its marks are the means around their 10% and 90% points. Its count includes its share of the bonds, so a formally empty shell has one too.", "Energies are from the Fermi level, and states are counted down to −12 eV, or −17 for Zr 4d. A shell may have gaps between its marks, so its centre is a mean and needn't be a level. Weight in a distant band can pull a mark far out, and the centre too.", "Densities of states are of both spins, and are converged to about 5%, except beside narrow peaks and in dips. Those at the Fermi level are averaged over about 0.1 eV, so beside a steep edge they take in its tail.", "The rest of the states lies in shells that aren't named, such as most elements' outer s, or in no orbital, as between the atoms. Most metals' empty p shells aren't projected on, so their neighbours' counts and shares take in part of that weight.", "These states are calculated without spin–orbit coupling, which would split Pt 5d."], "structure": {"cell": {"a": 7.58, "c": 3.314}, "sites": [["Zr", "4g", 0.1673, 0.6673, 0], ["Pt", "4h", 0.3677, 0.8677, 0.5], ["Ag", "2b", 0, 0, 0.5]], "relaxed_in": "r²SCAN", "starting_structure": "a calculated one from the Open Quantum Materials Database"}, "values": {"filled_shells": {"Zr 4d": {"electrons_per_atom": 3.0, "centre_eV": -2.84, "lower_mark_eV": -5.7, "upper_mark_eV": -0.3}, "Pt 5d": {"electrons_per_atom": 8.9, "centre_eV": -4.01, "lower_mark_eV": -5.5, "upper_mark_eV": -2.5}, "Ag 4d": {"electrons_per_atom": 9.8, "centre_eV": -4.78, "lower_mark_eV": -5.6, "upper_mark_eV": -3.4}}, "states_at_the_fermi_level_per_eV_per_atom": 0.7, "mean_states_per_eV_per_atom_in_ranges_from_the_fermi_level": {"−1.5 to 0 eV": 0.5, "−0.3 to 0 eV": 0.6, "0 to 0.3 eV": 0.71, "0 to 1.5 eV": 0.67}, "shares_at_the_fermi_level_percent": {"Zr 4d": 66, "Pt 5d": 11, "Ag 4d": 3, "the rest": 21}, "states_at_the_fermi_level_per_eV_per_atom_of_its_element": {"Zr 4d": 1.15, "Pt 5d": 0.19, "Ag 4d": 0.095}}, "ground_state": {"method": "r²SCAN", "program": "our DFT code", "energy_above_hull_meV_per_atom": 93, "magnetic_order": "none"}, "notes_on_the_results": {"notes": ["Within 1.5 eV of the Fermi level the density of states, per eV and atom and averaged over about 0.1 eV, is highest (1.03) at +1.20 eV. It stays above half of that from +0.73 to +1.43 eV. Within 1.5 eV of the Fermi level it is lowest (0.33) at −1.30 eV."]}, "run_times": {"this_property": ["Our DFT code, r²SCAN single point with density of states (10 atoms, 275 k-points, 1,620-point k-mesh for the density of states): 18 s on 16 vCPUs (AMD EPYC)."]}}